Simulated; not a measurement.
{"formula": "Pt2TiSn", "space_group": "Cmcm", "property": "band gap", "method": {"name": "HSE06, without phonons or spin–orbit coupling", "program": "dft", "known_error": "In our tests HSE06 closed several narrow gaps, of up to 0.3 eV, and an optical one of 0.75 eV. A zero can also be false where the real crystal has a lower symmetry."}, "structure": {"cell": {"a": 3.201, "b": 12.894, "c": 6.794}, "sites": [["Pt", "8f", 0, 0.1047, 0.0389], ["Ti", "4c", 0, 0.4745, 0.25], ["Sn", "4c", 0, 0.7452, 0.25]], "relaxed_in": "r²SCAN", "starting_structure": "a calculated one from the Alexandria database"}, "values": {"band_gap_eV": 0.0, "band_gap_with_spin_orbit_eV": null}, "ground_state": {"method": "r²SCAN", "program": "dft", "energy_above_hull_meV_per_atom": 109, "band_gap_eV": 0.0, "band_gap_with_spin_orbit_eV": 0.0, "magnetic_order": "none"}, "notes_on_the_results": {"notes": ["HSE06 with spin–orbit coupling wasn't run, since so plain a metal would have no gap with it either."]}, "run_times": {"this_property": ["HSE06 single point with band energies (8 atoms, 108 k-points, bands at 8 k-points): 17 s on 16 vCPUs (AMD EPYC)."]}}